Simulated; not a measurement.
{"formula": "ZnF2", "space_group": "P4_2/mnm", "property": "relaxed structure and ground state", "method": {"name": "B3LYP", "program": "dft", "in_general": "The crystal is relaxed with density functional theory in a plane-wave PAW code, using B3LYP, a hybrid functional that was fitted to molecules, with a fifth of exact exchange, with spin. DFT starts from a learned potential's guess (PET-MAD or PET-OMat) where that lies near the starting structure, and from the starting structure too where the guess goes far. A few collinear magnetic orders are tried wherever a moment survives, and the relaxation keeps the starting symmetry unless such an order lowers it. All this is at 0 K, for perfectly ordered crystals, without zero-point energy, spin–orbit coupling, a Hubbard U or long-range dispersion forces. Here r²SCAN relaxes each crystal first and searches its magnetic orders. B3LYP then relaxes it again on a coarser k-mesh, and its energy is corrected to the usual mesh by the change that r²SCAN shows between the two. In HSE06, where we tested it, that leaves an error of about 2 meV per atom in an insulator, and up to 20 in a metal. Where both functionals give a crystal no moments and a gap of over 0.15 eV, and r²SCAN shows that the coarser mesh displaces its structure, that is corrected in the same way."}, "values": {"volume_Å3_per_atom": 12.0, "density_g_per_cm3": 4.77, "formation_energy_eV_per_atom": -2.595, "band_gap_eV": 6.19, "least_direct_gap_eV": 6.23, "magnetic_order": "none"}, "structure": {"cell": {"a": 4.772, "c": 3.162}, "sites": [["Zn", "2a", 0, 0, 0], ["F", "4f", 0.3039, 0.3039, 0]], "relaxed_in": "B3LYP", "starting_structure": "a measured one from the Crystallography Open Database", "before_relaxation": {"space_group": "P4_2/mnm", "cell": {"a": 4.704, "c": 3.134}, "sites": [["Zn", "2a", 0, 0, 0], ["F", "4f", 0.3035, 0.3035, 0]]}}, "measured": ["Measured at 293 K: a = 4.704 Å and c = 3.134 Å (O'Toole and Streltsov, Acta Crystallographica B, 2001; COD 2103615). The relaxed volume is 3.8% larger. In the measured cell, the relaxed fractional coordinates put every atom within 0.01 Å of its measured place."], "notes_on_the_results": {"notes": ["Relaxed ZnF₂: space group P4_2/mnm, 6 atoms in the primitive cell, 12.00 Å³ per atom, 4.77 g/cm³", "Neighbours: Zn has 6 F (2 at 2.05 and 4 at 2.06 Å) [ZnF₆ octahedron, angles 80 to 100°]. F has 3 Zn (1 at 2.05 and 2 at 2.06 Å). The shortest Zn–Zn distance is 3.16 Å.", "Formation energy: −2.595 eV per atom, from hcp Zn (space group P6_3/mmc) and F₂ molecules.", "Magnetism: no moments.", "r²SCAN had relaxed the crystal to 11.53 Å³ per atom.", "Band gap (B3LYP): 6.19 eV, indirect, from R to Γ. The least direct gap is 6.23 eV, at Γ. On this structure r²SCAN's gap is 4.23 eV, and direct."]}, "run_times": {"this_calculation": ["r²SCAN single point, 4 runs (6 atoms): from 2 s (54 k-points) to 13 s (512 k-points) on 4 vCPUs (Intel Xeon), summing to 24 s.", "r²SCAN relaxation (6 atoms, 128 k-points, 4 steps): 5 s on 4 vCPUs (Intel Xeon).", "B3LYP relaxation (6 atoms, 54 k-points, 6 steps): 57 s on 16 vCPUs (Intel Xeon).", "r²SCAN single point with band energies, 2 runs (6 atoms, 175 k-points): 2 s (bands at 17 k-points) and 3 s (bands at 93 k-points) on 4 vCPUs (Intel Xeon).", "B3LYP single point with band energies (6 atoms, 64 k-points, bands at 1 k-point): 13 s on 16 vCPUs (Intel Xeon).", "Together these used 21 vCPU-minutes."]}}